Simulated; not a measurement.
{"formula": "Au4BiSb3", "space_group": "Pm-3m", "property": "plasma frequency and Fermi velocity", "method": {"name": "r²SCAN", "program": "The DFT code and BoltzTraP2 26.3.1", "known_error": "In our tests on 28 metals, its plasma frequencies missed the measured ones by 13% in the median and were mostly too high, most of all in the magnets Fe and FeSn, at 1.7 and 2.6 times the measured."}, "notes": ["BoltzTraP2 interpolated the bands from 728 irreducible k-points. The sums over the Fermi surface are at 300 K, without spin–orbit coupling. The plasma frequency is Drude's, unscreened. All electrons are taken to have one mean free path λ, which isn't calculated. Correlations that make electrons heavier are left out."], "structure": {"cell": {"a": 5.75}, "sites": [["Au", "1a", 0, 0, 0], ["Au", "3c", 0, 0.5, 0.5], ["Bi", "1b", 0.5, 0.5, 0.5], ["Sb", "3d", 0.5, 0, 0]], "relaxed_in": "r²SCAN", "starting_structure": "a calculated one from the Alexandria database"}, "values": {"plasma_frequency_eV": 9.16, "rms_fermi_velocity_1e5_m_per_s": 12.7, "resistivity_times_mean_free_path_1e-16_ohm_m2": 7.78}, "ground_state": {"method": "r²SCAN", "program": "dft", "energy_above_hull_meV_per_atom": 38, "magnetic_order": "none"}, "notes_on_the_results": {"notes": ["On their own k-mesh, these sums have 0.47 states per eV and atom at the Fermi level."]}, "run_times": {"this_property": ["r²SCAN single point with band energies, 3 runs (8 atoms, 256 k-points): from 15 s (bands at 28 k-points) to 19 s (bands at 55 k-points) on 4 vCPUs (AMD EPYC), summing to 49 s.", "r²SCAN single point with band energies, 6 runs (8 atoms, 256 k-points): from 10 s (bands at 280 k-points) to 18 s (bands at 320 k-points) on 16 vCPUs, summing to 91 s.", "BoltzTraP2, band interpolation and Boltzmann transport, 5 runs (8 atoms, 9 bands): from 16 s (728 irreducible k-points) to 27 s (280 irreducible k-points) on 4 vCPUs (AMD EPYC), summing to 1.8 min.", "Together these used 35 vCPU-minutes."]}}